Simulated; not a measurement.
{"formula": "Sr3Th2NpN6", "space_group": "C2/m", "property": "effective masses", "method": {"name": "r²SCAN without spin–orbit coupling or phonons, as the bare bands' conductivity masses, averaged over each edge's carriers at 300 K", "program": "The DFT code and BoltzTraP2 26.3.1", "known_error": "We have no test on magnets or on f bands, whose masses depend strongly on the functional."}, "notes": ["A carrier's mass is the harmonic mean over directions.", "The distance to the next band is the least at one k-point, among the states within 0.1 eV of the edge.", "A density-of-states mass is that of one band with both spins which would hold as many carriers.", "The moments are held in their order, which a real crystal may have lost at 300 K. Another order, even of nearly the same energy, can halve or double a heavy mass.", "In reality an actinide's 5f bands are much changed by spin–orbit coupling and by correlation, which are left out, so the figures for any edge that is made of them are only a rough guide.", "Coordinates of k are in the reciprocal axes of the conventional cell.", "The remaining notes are on the crystal's structure and ground state.", "A partly filled 5f shell has several states in r²SCAN, and a calculation can end in one that is up to 0.1 eV per atom above the lowest, with another gap and another ranking of the magnetic orders.", "The ground state's moments on neptunium are the spins alone, without the orbital moments that spin–orbit coupling brings. The real moments on neptunium, and their order, may be quite different, or they may vanish.", "r²SCAN puts the filled 5f levels of neptunium too high and the empty ones too low, so the real gap may be much wider than r²SCAN's.", "With spin–orbit coupling a gap in r²SCAN is usually too narrow, so it needn't be nearer the real one than the gap without.", "r²SCAN can choose the wrong magnetic order, or give one to a crystal that really has none."], "caution": "Some of these results are doubtful; see the notes after them.", "structure": {"cell": {"a": 6.382, "b": 11.055, "c": 6.413, "beta": 109.35}, "sites": [["Sr", "2a", 0, 0, 0], ["Sr", "4g", 0, 0.3354, 0], ["Th", "4h", 0, 0.1668, 0.5], ["Np", "2d", 0, 0.5, 0.5], ["N", "4i", 0.244, 0, 0.7081], ["N", "8j", 0.2321, 0.3373, 0.7081]], "relaxed_in": "r²SCAN", "starting_structure": "a calculated one from the Alexandria database"}, "values": {"electron_mass_mₑ": 0.39, "electron_masses_by_direction_mₑ": {"along b": 0.37, "at 8° from a": 0.38, "at 8° from the normal to the ab plane": 0.42}, "electron_density_of_states_mass_mₑ": 0.59, "effective_density_of_conduction_states_at_300_K_per_cm3": 1.1e+19, "conduction_bottom_at": "zone-boundary point k = (0, 1, 0)", "distance_to_the_next_conduction_band_of_its_spin_eV": 0.5, "distance_to_the_conduction_bottom_of_the_other_spin_eV": 0.1, "hole_mass_mₑ": 2.1, "hole_masses_by_direction_mₑ": {"along a": 1.3, "along b": 1.6, "normal to the ab plane": 10}, "hole_density_of_states_mass_mₑ": 2.9, "effective_density_of_valence_states_at_300_K_per_cm3": 1.2e+20, "valence_top_at": "near k = (0.64, 0, −0.52)", "distance_to_the_next_valence_band_of_its_spin_eV": 0.03, "distance_to_the_valence_top_of_the_other_spin_eV": 0.88}, "ground_state": {"method": "r²SCAN", "program": "dft", "energy_above_hull_meV_per_atom": 9, "magnetic_order": "ferromagnetic", "kind_of_order_is_decided_in_this_method": false}, "notes_on_the_results": {"notes": ["HSE06 puts the conduction bottom at zone-boundary point k = (0.5, 0.5, −0.5), so the electrons' masses may differ from these.", "HSE06 puts the valence top at zone-boundary point k = (0.5, 0.5, −0.5), so the holes' masses may differ from these.", "The gap of these bands, 0.37 eV, is well under HSE06's, 1.27, so their edges may be other states than the real ones, or have other shapes.", "The remaining notes are on the crystal's structure and ground state.", "The magnetic order is undecided, since the lowest states are too close to rank with confidence.", "The gap depends on the order: in r²SCAN and on the same k-points, another state, with opposed spins and no net moment, has a gap that is 0.08 eV wider."]}, "run_times": {"this_property": ["r²SCAN single point with band energies, 6 runs (12 atoms, 192 k-points, spin-polarised): from 97 s (bands at 88 k-points) to 2.3 min (bands at 264 k-points) on 16 vCPUs (Intel Xeon), summing to 12 min.", "BoltzTraP2, band interpolation and Boltzmann transport (12 atoms, 7 bands, 580 irreducible k-points): 6 s on 4 vCPUs (AMD EPYC).", "Together these used 3.1 vCPU-hours."]}}